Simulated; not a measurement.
{"material": "amorphous Al₅₁Si₄₉ oxynitride with 37% N", "nominal_atomic_percent": {"Al": 20.63, "N": 22.04, "O": 37.52, "Si": 19.82}, "how_its_cells_were_made": "The learned potential PET-MAD-S 1.6 cooled 6 melts of about 99 atoms (starting temperature 3600 to 4400 K) at 79 to 96 K/ps, with its pressure corrected to DFT's, to 45% of their starting temperature, and then to 300 K in a few ps. VASP, in r²SCAN+rVV10 without spin, then relaxed each glass's atoms and volume at 0 K. Springs kept the hot anions from pairing. So fast a quench leaves more disorder than a real glass has, and the composition may really crystallise or unmix.", "cell": "Number 2 of 6. One cell's values scatter about the glass's.", "atoms_in_the_cell": {"Al": 20, "N": 22, "O": 37, "Si": 20}, "structure": {"method": "A learned potential's quench, last relaxed in r²SCAN+rVV10 by our DFT code.", "cubic_cell_side_angstrom": 10.574, "positions_angstrom": {"Al": [[2.06, 8.22, 7.48], [1.34, 3.05, 7.64], [5.01, 6.19, 7.96], [7.54, 6.55, 7.45], [6.42, 2.92, 9.83], [6.35, 9.11, 8.97], [2.44, 6.36, 1.4], [10.19, 1.54, 5.58], [2.65, 5.08, 9.24], [10.41, 0.44, 0.22], [3.17, 10.41, 8.42], [4.67, 8.61, 6.88], [0.58, 9.4, 4.0], [5.5, 0.96, 2.61], [3.53, 8.87, 2.68], [1.61, 8.58, 0.06], [9.0, 3.59, 1.11], [4.68, 2.13, 4.87], [2.84, 0.56, 1.15], [7.53, 1.18, 7.89]], "N": [[3.16, 2.36, 1.21], [6.17, 7.6, 8.05], [4.98, 2.82, 3.11], [2.93, 9.62, 6.64], [9.25, 1.87, 4.07], [7.33, 3.06, 7.93], [0.99, 6.24, 2.38], [5.92, 3.89, 0.8], [3.57, 6.96, 7.04], [10.28, 4.73, 0.49], [9.8, 9.9, 2.77], [2.03, 3.32, 9.58], [3.79, 5.17, 1.84], [7.25, 0.68, 2.09], [0.93, 6.87, 7.03], [9.16, 7.0, 2.22], [7.96, 3.65, 2.59], [10.12, 4.72, 4.1], [4.43, 5.36, 9.44], [10.51, 7.96, 0.36], [0.01, 7.74, 4.6], [10.28, 3.39, 8.53]], "O": [[5.72, 8.95, 5.56], [2.91, 8.09, 1.2], [8.45, 5.52, 8.5], [6.26, 5.33, 6.9], [4.76, 2.59, 9.31], [6.42, 9.41, 0.1], [1.34, 10.29, 0.83], [3.14, 1.43, 5.05], [6.5, 0.72, 6.61], [2.21, 9.51, 3.52], [10.48, 0.13, 9.1], [3.14, 0.76, 9.92], [2.1, 5.28, 5.06], [10.26, 9.04, 7.05], [4.48, 7.58, 3.35], [7.89, 10.17, 4.58], [2.12, 3.44, 3.4], [1.89, 6.23, 10.29], [7.14, 1.2, 9.86], [8.12, 3.53, 10.18], [5.57, 0.67, 4.33], [5.65, 6.62, 1.09], [8.68, 7.07, 6.31], [2.23, 8.97, 9.06], [2.07, 1.34, 7.43], [9.26, 0.99, 7.01], [0.77, 0.22, 5.29], [4.85, 9.82, 8.31], [7.98, 9.93, 8.33], [2.32, 4.62, 7.5], [7.79, 3.8, 5.35], [5.24, 3.17, 6.07], [10.29, 2.21, 0.54], [8.9, 9.99, 0.48], [0.74, 3.0, 5.78], [6.0, 5.27, 3.35], [4.23, 10.42, 2.01]], "Si": [[0.38, 3.47, 10.11], [8.68, 3.96, 8.67], [6.48, 10.32, 5.35], [7.37, 0.05, 0.5], [6.3, 3.88, 2.47], [6.64, 3.79, 6.52], [8.78, 3.55, 4.07], [10.43, 6.35, 1.05], [9.5, 8.62, 1.6], [5.06, 6.32, 2.59], [3.44, 3.48, 2.41], [10.18, 7.57, 6.23], [8.56, 0.43, 3.31], [5.03, 5.25, 0.4], [2.3, 0.46, 5.98], [1.12, 4.11, 4.51], [9.56, 10.18, 7.92], [3.39, 2.39, 10.09], [2.25, 5.95, 6.52], [10.3, 6.47, 3.49]]}}, "density": {"method": "The volume that VASP's r²SCAN+rVV10 gave after the learned potential's quench.", "known_error": "It was 4% from the measured density (root mean square) in 45 oxide glasses and dense films.", "g_per_cm3": 2.81}, "thermal_conductivity": {"method": "Calculated by the harmonic theory of Allen and Feldman, in r²SCAN+rVV10 without spin, by our plane-wave PAW DFT code. That relaxed the cell's atoms again at its volume, to 0.003 eV/Å, and found its force constants by perturbation theory, at 500 eV and Γ. They were interpolated to 4×4×4 wavevectors, with the long-ranged forces of the Born charges. A mode's diffusivity sums its couplings to the others by the heat flux, and we gave that sum's delta function a Gaussian's standard deviation of 1.6 meV, which is four spacings of the lower half of the modes. The modes have Bose–Einstein statistics, and the structure is frozen at every temperature. Anharmonicity, the long free paths of sound waves, any electrons' heat and a film's interfaces are left out.", "known_error": "It usually reads low, and it failed its check on films. For about 55 bulk oxide glasses at room temperature, it gave a median 0.8 of the measured value, and 0.65 to 1.1 for eight in ten. About a quarter of those were measured as diffusivities, which we multiplied by our own heat capacities. For 19 oxide and nitride films the median was 0.8 too, but that range was 0.5 to 1.6, and it predicted the changes between one laboratory's films no better than assuming none. In–Zn and In–Ga–Zn oxides read 0.45 to 0.75, and no oxide of Hf or Zr could be checked. Other temperatures are nearly unchecked, and the cold values can be much lower still, as Si₃N₄'s was at 100 K.", "at_300_k_w_per_m_k": 1.17, "along_x_y_and_z_at_300_k_w_per_m_k": [1.17, 1.24, 1.1], "by_temperature_w_per_m_k": {"100 K": 0.461, "150 K": 0.719, "200 K": 0.914, "250 K": 1.06, "300 K": 1.17, "400 K": 1.31, "500 K": 1.4, "600 K": 1.46}}, "dielectric_response": {"method": "Perturbation theory in r²SCAN+rVV10 by our DFT code, on a shifted 2×2×2 mesh, with the ions' part from the harmonic modes at Γ. One soft mode can dominate that part in a cell.", "known_error": "These weren't themselves checked against measurements. In 356 oxide cells both constants were a median 2% above those of a method in VASP, whose static constant erred by about 25% against measured oxides. That one was 1.6 to 1.8 times too high for five of nine films with much La or Zr, and only 0.4 to 0.6 of the four highest measured constants, those of Nb₂O₅, SrTa₂O₆, LaLuO₃ and a bismuth borate.", "electronic_dielectric_constant": 3.04, "static_dielectric_constant": 7.02, "mean_born_charges_e": {"Al": 2.73, "N": -2.18, "O": -1.85, "Si": 3.1}}, "run_times": ["r²SCAN+rVV10 relaxation, perturbation theory with a field and Allen–Feldman sums in our DFT code (99 atoms): 353 s on 16 vCPUs (AMD EPYC)."]}